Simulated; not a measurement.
{"formula": "Bi12ZnO20", "space_group": "I23", "property": "orbital make-up of the electronic states", "method": {"name": "r²SCAN, with Löwdin's projections of the states", "program": "our DFT code", "known_error": "In our tests on 61 crystals, our DFT code and VASP agreed within 0.05 eV on a centre and 1 point on a share nine times in ten, but another choice of orbitals often changes a share by 10 to 60% of itself, and typically moves a centre by 0.1 eV, or by 0.3 for an early metal's d and 0.7 for a metal's p."}, "notes": ["Our DFT code projects the states on free atoms' orbitals, made orthogonal by Löwdin's method, and our own script averages over energy, so counts and shares are approximate.", "A shell's centre is the mean energy of the middle 80% of its filled states, over all its element's atoms, and its marks are the means around their 10% and 90% points. Its count includes its share of the bonds, so a formally empty shell has one too.", "What a shell has below the lowest energy that is counted, as in the 2s bands of N, O and F, is left out, so its count can be short.", "In our tests against measurement (in arXiv:1505.05245 and arXiv:2007.11150), r²SCAN put the d states of Zn and Cd 1.6 to 3.2 eV too high.", "Energies are from the Fermi level, and states are counted down to −12 eV, or −17 for Bi 6s and Zn 3d. A shell may have gaps between its marks, so its centre is a mean and needn't be a level. Weight in a distant band can pull a mark far out, and the centre too.", "Densities of states are of both spins, and are converged to about 5%, except beside narrow peaks and in dips. Those at the Fermi level are averaged over about 0.1 eV, so beside a steep edge they take in its tail.", "The rest of the states lies in shells that aren't named, such as most elements' outer s, or in no orbital, as between the atoms. Most metals' empty p shells aren't projected on, so their neighbours' counts and shares take in part of that weight.", "These states are calculated without spin–orbit coupling, which would split Bi 6p.", "The remaining notes are on the crystal's structure and ground state.", "Without a U, r²SCAN can turn an insulating oxide or halide with moments into a metal.", "r²SCAN can give a metal moments that are too large, or that the real one lacks, and can choose the wrong order."], "caution": "The crystal's structure or ground state is in some doubt; see the notes after the results.", "structure": {"cell": {"a": 10.09}, "sites": [["Bi", "24f", 0.0068, 0.1733, 0.6854], ["Zn", "2a", 0, 0, 0], ["O", "8c", 0.114, 0.114, 0.114], ["O", "8c", 0.313, 0.313, 0.313], ["O", "24f", 0.0145, 0.3669, 0.2509]], "relaxed_in": "r²SCAN", "starting_structure": "a calculated one from the Open Quantum Materials Database"}, "values": {"filled_shells": {"Bi 6s": {"electrons_per_atom": 1.7, "centre_eV": -8.17, "lower_mark_eV": -10.0, "upper_mark_eV": -0.9}, "Bi 6p": {"electrons_per_atom": 1.4, "centre_eV": -3.41, "lower_mark_eV": -5.2, "upper_mark_eV": -1.2}, "Zn 3d": {"electrons_per_atom": 9.9, "centre_eV": -4.48, "lower_mark_eV": -5.0, "upper_mark_eV": -2.2}, "O 2p": {"electrons_per_atom": 5.0, "centre_eV": -2.33, "lower_mark_eV": -5.4, "upper_mark_eV": -0.5}}, "states_at_the_fermi_level_per_eV_per_atom": 0.52, "mean_states_per_eV_per_atom_in_ranges_from_the_fermi_level": {"−1.5 to 0 eV": 0.78, "−0.3 to 0 eV": 0.79, "0 to 0.3 eV": 0.21, "0 to 1.5 eV": 0.042}, "shares_at_the_fermi_level_percent": {"O 2p": 75, "Bi 6s": 16, "Bi 6p": 6, "Zn 3d": 1, "the rest": 2}, "states_at_the_fermi_level_per_eV_per_atom_of_its_element": {"Bi 6s": 0.23, "Bi 6p": 0.085, "Zn 3d": 0.087, "O 2p": 0.65}}, "ground_state": {"method": "r²SCAN", "program": "our DFT code", "energy_above_hull_meV_per_atom": 58, "magnetic_order": "ferromagnetic", "kind_of_order_is_decided_in_this_method": false}, "notes_on_the_results": {"notes": ["Within 1.5 eV of the Fermi level the density of states, per eV and atom and averaged over about 0.1 eV, is highest (1.45) at −1.45 eV. It stays above half of that from −1.98 to −1.18 eV, which reaches beyond those 1.5 eV. Within 1.5 eV of the Fermi level it is lowest (0.000) at the upper end of that range.", "The remaining notes are on the crystal's structure and ground state.", "The magnetic order is undecided, since the lowest states are too close to rank with confidence.", "The ground state's Fermi level lies about 0.3 eV below a gap of about 2.6 eV, with 2 holes between them for every 33 atoms."]}, "run_times": {"this_property": ["Our DFT code, r²SCAN single point with density of states (33 atoms, 5×5×5 k-mesh, 9×9×9 k-mesh for the density of states, spin-polarised): 3.7 min on 16 vCPUs (AMD EPYC)."]}}